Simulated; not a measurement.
{"formula": "Nb6VAu", "space_group": "Cmmm", "property": "relaxed structure and formation energy", "method": {"name": "r²SCAN", "program": "our DFT code", "known_error": "On magnetic metals in our tests, it missed measured formation enthalpies by 0.08 eV per atom and volumes by 2% on average. Its competing phases and elements may have used any of our builds. Put on one zero, their energies agreed within 0.13 meV per atom in nine of ten, but about one magnetic run in fifty ended in another state."}, "notes": ["A learned potential took the relaxation's first steps, and DFT finished it. No distortion of lower symmetry was looked for, except any that an order of spins or orbitals brings, so the crystal may be unstable against one.", "The values with spin–orbit coupling rest on a further run, with no atom moved and the spins started along c. All the others leave it out. In our tests on six compounds, our DFT code and VASP differed by 0.01 eV per atom on average in the coupling's effect on the formation energy.", "The hull is built from a list of measured and predicted phases of these elements, in the same method. Most of those were relaxed by a learned potential and then loosely by DFT, which in a few left the potential's cell as it was.", "In our tests the cohesive energies of 22 transition metals missed by 0.4 eV per atom on average, and a compound carries its elements' errors in proportion.", "The states at the Fermi level are averaged over about 0.1 eV.", "A label such as Nb1 counts that element's sites, in the structure's order.", "The formation energy is relative to bcc Nb, bcc V and fcc Au.", "Our list of phases has no other structure of this formula, so none was compared.", "r²SCAN can give a metal moments that are too large, or that the real one lacks, and can choose the wrong order."], "caution": "Some of these results are doubtful; see the notes after them.", "structure": {"cell": {"a": 6.623, "b": 9.312, "c": 4.484}, "sites": [["Nb", "4e", 0.25, 0.25, 0], ["Nb", "4h", 0.2285, 0, 0.5], ["Nb", "4j", 0, 0.2531, 0.5], ["V", "2a", 0, 0, 0], ["Au", "2b", 0.5, 0, 0]], "relaxed_in": "r²SCAN", "before_relaxation": {"source": "a calculated one from the Alexandria database", "space_group": "Cmmm", "cell": {"a": 6.682, "b": 9.319, "c": 4.522}, "sites": [["Nb", "4e", 0.25, 0.25, 0], ["Nb", "4h", 0.2282, 0, 0.5], ["Nb", "4j", 0, 0.2527, 0.5], ["V", "2a", 0, 0, 0], ["Au", "2b", 0.5, 0, 0]]}}, "values": {"formation_energy_eV_per_atom": -0.025, "energy_above_hull_meV_per_atom": 63, "cohesive_energy_eV_per_atom": 5.86, "band_gap_eV": 0.0, "states_at_fermi_level_per_eV_per_atom": 0.9, "unenhanced_sommerfeld_coefficient_mJ_per_K2_per_mol_of_atoms": 2.11, "density_g_per_cm3": 9.67, "volume_Å3_per_atom": 17.29, "magnetic_order": "ferromagnetic", "kind_of_order_is_decided_in_this_method": false, "net_moment_μB_per_formula_unit": 0.67, "formation_energy_with_spin_orbit_eV_per_atom": -0.04, "band_gap_with_spin_orbit_eV": 0.0, "states_at_fermi_level_with_spin_orbit_per_eV_per_atom": 0.88, "dimensions_of_bonding": 3, "is_polar": false, "nearest_neighbours_Å": {"Nb–V": 2.71, "Nb–Nb": 2.79, "Nb–Au": 2.86}, "neighbours": {"Nb1": "10 Nb (4 at 2.79, 4 at 3.24 and 2 at 3.31 Å), 2 V at 2.86 Å and 2 Au at 2.86 Å", "Nb2": "2 V at 2.71 Å, 9 Nb at 2.80 to 3.24 Å and 2 Au at 2.87 Å", "Nb3": "10 Nb (8 at 2.79 to 2.92 and 2 at 3.31 Å), 2 Au at 3.21 Å and 2 V at 3.25 Å", "V": "12 Nb (4 at 2.71, 4 at 2.86 and 4 at 3.25 Å) and 2 Au at 3.31 Å", "Au": "12 Nb (4 at 2.86, 4 at 2.87 and 4 at 3.21 Å) and 2 V at 3.31 Å"}, "lowest_mixture_of_other_formulas": [{"formula": "Nb7Au", "space_group": "P4/mmm", "share_of_atoms": 0.438, "formation_energy_eV_per_atom": -0.079, "structure_is_by_analogy": true}, {"formula": "Nb13Au3", "space_group": "Pmmm", "share_of_atoms": 0.375, "formation_energy_eV_per_atom": -0.11, "structure_is_by_analogy": true}, {"formula": "NbV2", "space_group": "P6_3/mmc", "share_of_atoms": 0.188, "formation_energy_eV_per_atom": -0.063, "structure_is_by_analogy": true}], "energy_above_that_mixture_meV_per_atom": 63}, "notes_on_the_results": {"notes": ["The magnetic order is undecided, since the lowest states are too close to rank with confidence."]}, "run_times": {"relaxation_and_ground_state": ["The learned potential PET-OMat, first guess at the structure, which DFT may not use (8 atoms): 7 s on 4 vCPUs (AMD EPYC).", "Our DFT code, r²SCAN single point, 7 runs (8 atoms): from 9 s (240 k-points, light settings) to 17 s (320 k-points, spin-polarised, light settings) on 4 vCPUs (AMD EPYC), summing to 96 s.", "Our DFT code, r²SCAN single point, 9 runs (spin-polarised): from 10 s (16 atoms, 128 k-points, light settings) to 87 s (32 atoms, 80 k-points, light settings) on 16 vCPUs, summing to 3.6 min.", "Our DFT code, r²SCAN relaxation, 2 runs (spin-polarised): 26 s (8 atoms, 256 k-points, 6 steps) and 64 s (16 atoms, 360 k-points, 5 steps) on 16 vCPUs.", "Our DFT code, r²SCAN single point with band energies (8 atoms, 720 k-points, bands at 257 k-points, spin-polarised): 34 s on 16 vCPUs (Intel Xeon).", "Our DFT code, r²SCAN single point with density of states (8 atoms, 175 k-points, 1,400-point k-mesh for the density of states, spin-polarised): 13 s on 16 vCPUs (AMD EPYC).", "Our DFT code, r²SCAN+SOC single point with density of states (8 atoms, 175 k-points, 1,400-point k-mesh for the density of states): 35 s on 16 vCPUs (AMD EPYC).", "Together these used 1.8 vCPU-hours."]}}